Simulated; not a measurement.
{"formula": "NbMoSi4", "space_group": "P2", "property": "electric field gradients and quadrupole couplings", "method": {"name": "r²SCAN", "program": "dft", "known_error": "In our tests on 74 crystals, 83 quadrupole couplings of various elements lay typically 10% from the measured ones, and within 25% four times in five, though small ones can be far off."}, "notes": ["The gradients are for atoms at rest. Vzz is the tensor's principal value of largest size. A coupling is the size of eQVzz/h, for the isotope's tabulated quadrupole moment Q (Stone, IAEA, INDC(NDS)-0833, 2021). A site's number counts its element's sites in the structure's order."], "caution": "Some of these results are doubtful; see the notes after them.", "values": {"sites": {"Nb1": {"Vzz_1e21_V_per_m2": -3.07, "asymmetry": 0.06, "Vzz_axis": "at 60° to its shortest bond (to Si)", "isotope": "93Nb", "quadrupole_coupling_size_MHz": 23.7, "highest_NQR_line_MHz": 3.96}, "Nb2": {"Vzz_1e21_V_per_m2": -4.02, "asymmetry": 0.35, "Vzz_axis": "at 61° to its shortest bond (to Si)", "isotope": "93Nb", "quadrupole_coupling_size_MHz": 31.1, "highest_NQR_line_MHz": 5.13}, "Nb3": {"Vzz_1e21_V_per_m2": -4.62, "asymmetry": 0.2, "Vzz_axis": "at 60° to its shortest bond (to Si)", "isotope": "93Nb", "quadrupole_coupling_size_MHz": 35.8, "highest_NQR_line_MHz": 5.94}, "Mo1": {"Vzz_1e21_V_per_m2": 2.33, "asymmetry": 0.74, "isotope": "95Mo", "quadrupole_coupling_size_MHz": 1.24, "highest_NQR_line_MHz": 0.342}, "Mo2": {"Vzz_1e21_V_per_m2": -3.51, "asymmetry": 0.22, "isotope": "95Mo", "quadrupole_coupling_size_MHz": 1.86, "highest_NQR_line_MHz": 0.554}, "Mo3": {"Vzz_1e21_V_per_m2": 2.08, "asymmetry": 0.5, "isotope": "95Mo", "quadrupole_coupling_size_MHz": 1.11, "highest_NQR_line_MHz": 0.318}, "Si1": {"Vzz_1e21_V_per_m2": -2.68, "asymmetry": 0.48}, "Si2": {"Vzz_1e21_V_per_m2": 1.85, "asymmetry": 1.0}, "Si3": {"Vzz_1e21_V_per_m2": 1.96, "asymmetry": 0.87}, "Si4": {"Vzz_1e21_V_per_m2": -3.06, "asymmetry": 0.39}, "Si5": {"Vzz_1e21_V_per_m2": 1.58, "asymmetry": 0.78}, "Si6": {"Vzz_1e21_V_per_m2": -2.83, "asymmetry": 0.33}}}, "structure": {"cell": {"a": 4.688, "b": 13.068, "c": 4.705, "beta": 119.7}, "sites": [["Nb", "1a", 0, 0, 0], ["Nb", "1a", 0, 0.4988, 0], ["Nb", "1c", 0.5, 0.6659, 0], ["Mo", "1b", 0, 0.3319, 0.5], ["Mo", "1b", 0, 0.8329, 0.5], ["Mo", "1c", 0.5, 0.167, 0], ["Si", "2e", 0.1772, 0.1669, 0.3412], ["Si", "2e", 0.1801, 0.6671, 0.3424], ["Si", "2e", 0.3363, 0.4982, 0.6558], ["Si", "2e", 0.338, 0.8328, 0.1794], ["Si", "2e", 0.3397, 0.9995, 0.6636], ["Si", "2e", 0.3424, 0.3319, 0.1763]], "relaxed_in": "r²SCAN", "starting_structure": "a calculated one from the Materials Project"}, "ground_state": {"method": "r²SCAN", "program": "dft", "energy_above_hull_meV_per_atom": 29, "magnetic_order": "none"}, "notes_on_the_results": {"notes": ["By Löwdin's projections, Nb1's d orbitals hold 4.76 electrons, and dxy + dx²−y² − (dxz + dyz)/2 − dz² is −0.06, with z along the axis of Vzz; Nb2's d orbitals hold 4.72 electrons, and dxy + dx²−y² − (dxz + dyz)/2 − dz² is −0.12, with z along the axis of Vzz; Nb3's d orbitals hold 4.72 electrons, and dxy + dx²−y² − (dxz + dyz)/2 − dz² is −0.14, with z along the axis of Vzz. These counts move charge from anions to cations, so they compare only between sites with like neighbours, and to about 0.03 electron. A positive imbalance makes Vzz more positive, but uneven p orbitals, which aren't counted, often outweigh it.", "At Mo1, Mo2, Mo3, Si1, Si2, Si3, Si4, Si5 and Si6, a coarser mesh of k-points may change the gradient by up to a quarter, or by 0.04 × 10²¹ V/m² where it is small.", "Where the asymmetry is near 1, Vzz's sign and axis say little."]}, "run_times": {"this_property": ["r²SCAN single point with electric field gradients, 2 runs (18 atoms): 19 s (396 k-points) and 31 s (800 k-points) on 16 vCPUs (AMD EPYC).", "r²SCAN single point (18 atoms, 396 k-points): 43 s on 16 vCPUs (Intel Xeon).", "Together these used 25 vCPU-minutes."]}}